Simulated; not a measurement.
{"formula": "YScO2(O2)", "space_group": "Cm", "property": "spin–orbit splittings at the band edges", "method": {"name": "r²SCAN with spin–orbit coupling", "program": "dft", "known_error": "In our tests on 11 semiconductors with no atom heavier than tellurium, r²SCAN's split-off energies were typically 5% under the measured ones (in Carrier and Wei, arXiv:cond-mat/0403409), while its gaps are usually too narrow, and its spin splittings have had only one test against measurement (Sakano et al., arXiv:1205.3005)."}, "notes": ["The bands, and so the gap, were made self-consistent with spin–orbit coupling, with no atom moved.", "Coordinates of k are in the reciprocal axes of the conventional cell.", "The remaining notes are on the crystal's structure and ground state.", "The gap in r²SCAN is typically 20 to 30% too narrow, by our tests."], "structure": {"cell": {"a": 6.687, "b": 3.558, "c": 5.945, "beta": 96.06}, "sites": [["Y", "2a", 0, 0, 0], ["Sc", "2a", 0.3608, 0, 0.4551], ["O", "2a", 0.038, 0, 0.3874], ["O", "2a", 0.3278, 0, 0.0969], ["O", "2a", 0.5855, 0, 0.7637], ["O", "2a", 0.7762, 0, 0.6639]], "relaxed_in": "r²SCAN", "starting_structure": "a calculated one from the Alexandria database"}, "values": {"r²SCAN_gap_without_the_coupling_eV": 4.1, "r²SCAN_gap_with_the_coupling_eV": 4.1, "valence_top_at": "near k = (0.94, 0, 0.17)", "conduction_bottom_at": "near k = (1.03, 0.22, −0.31)", "valence_spin_splitting_meV": 2, "conduction_spin_splitting_meV": 2}, "ground_state": {"method": "r²SCAN", "program": "dft", "energy_above_hull_meV_per_atom": 76, "magnetic_order": "none"}, "notes_on_the_results": {"notes": ["Without the coupling, neither edge is a threefold level that lies clear of the other bands, so no split-off energy is given.", "Spins at the valence edge: the band's two branches lie 1.8 meV apart. The edge lies 0.181 Å⁻¹ from the zone-boundary point k = (1, 0, 0), where time reversal makes them meet, and 6.6 meV higher than the band there. That is more than the splitting, so the edge has been moved by something else, and no linear coefficient describes it. Close to that point the band's branches part by 2αk, with α of 0.05 eV Å along [0 1 0] and next to nothing across it, which doesn't count as the edge's.", "Spins at the conduction edge: the band's two branches lie 2.0 meV apart. The edge is a valley away from the k-points at which time reversal makes them meet, so it has no linear coefficient."]}, "run_times": {"this_property": ["r²SCAN+SOC single point with band energies (6 atoms, 128 k-points, with a search for the band edges over many further k-points): 10 s on 16 vCPUs (AMD EPYC)."]}}